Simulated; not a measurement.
{"formula": "ZrMoP", "space_group": "P-62m", "property": "surface energy and work function", "of": {"face": "(1 0 -1 0)", "termination": "Zr, with P at 0.42 Å beneath it as cut"}, "method": {"name": "r²SCAN on a slab", "program": "dft", "known_error": "In our r²SCAN tests, work functions were 0.2 eV too low on average and up to 0.7 (37 faces of 16 crystals), and five elements' mean surface energies within 21% of measurement; compounds' are untested."}, "notes": ["The surface stress is rough: in our test on one face of a metal, it went from 0.8 to 1.9 N/m with the mesh and the thickness.", "The cut breaks 16.7 Zr–Mo (2.95 Å), 16.7 Zr–P (2.73 Å), 16.7 Zr–Zr (3.66 Å) and 8.4 Mo–P (2.64 Å) bonds per nm², for the two new faces together.", "The slab is bare and stoichiometric. A learned potential (PET-OMat) chose its cut and starting positions, from which r²SCAN relaxed it. A reconstruction may have been missed, and no other thickness was tried."], "structure": {"cell": {"a": 6.938, "c": 3.445}, "sites": [["Zr", "3f", 0.4034, 0, 0], ["Mo", "3g", 0.7485, 0, 0.5], ["P", "1a", 0, 0, 0], ["P", "2d", "1/3", "2/3", 0.5]], "relaxed_in": "r²SCAN", "starting_structure": "a calculated one from the Materials Project", "slab": {"atoms": 27, "thickness_A": 18.0, "surface_cell": {"a": 3.45, "b": 6.94, "gamma": 90.0}}}, "values": {"surface_energy_J_per_m2": 2.33, "work_function_eV": 3.7, "tensile_surface_stress_averaged_over_directions_N_per_m": 1.7, "outer_atoms_move_out_from_slab_middle_A": {"Zr": -0.17}}, "ground_state": {"method": "r²SCAN", "program": "dft", "energy_above_hull_meV_per_atom": 0, "magnetic_order": "none"}, "run_times": {"this_property": ["The learned potential PET-OMat, first guess at the structure, which DFT may not use (9 atoms): 9 s on 4 vCPUs (AMD EPYC).", "The learned potential PET-OMat, screening and relaxations of candidate slabs, 4 runs (at most 112 atoms): from 22 s (1 face) to 2.6 min (9 faces) on 16 vCPUs, summing to 4.8 min.", "r²SCAN relaxation in a fixed cell, 4 runs (cell with vacuum): from 22 s (27 atoms, 33 k-points, 5 steps) to 2.8 min (54 atoms, 22 k-points, 6 steps) on 16 vCPUs (AMD EPYC), summing to 4.6 min.", "r²SCAN single point, 5 runs: from 21 s (27 atoms, 64 k-points, cell with vacuum) to 2.4 min (54 atoms, 48 k-points, cell with vacuum) on 16 vCPUs (AMD EPYC), summing to 5.4 min.", "r²SCAN single point, 3 runs (9 atoms): from 32 s (1,216 k-points) to 93 s (1,520 k-points) on 4 vCPUs (AMD EPYC), summing to 3.5 min.", "Together these used 4.2 vCPU-hours.", "These runs were for 4 cuts of its faces together."]}}